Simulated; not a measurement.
{"formula": "SrAs2O6", "space_group": "P-31m", "property": "quasiparticle band gap", "method": {"name": "G₀W₀ from r²SCAN, without phonons or spin–orbit coupling, but for the values that name the coupling", "program": "dft", "known_error": "In our tests on 25 oxides such as SnO₂, CaO and LaAlO₃, G₀W₀ from r²SCAN missed 12 measured band gaps by 0.4 eV on average, either way, and lay 0.3 above 13 edges of absorption."}, "notes": ["For the gap with spin–orbit coupling, each band edge is moved as the coupling moves it in r²SCAN.", "Excitons absorb light below this gap: by some tens of meV in a covalent semiconductor, by up to several tenths of an eV in an oxide, and by 1 to 4 eV where molecular ions or separate groups, such as NO₂⁻ or VO₄³⁻, hold them.", "The DFT code gives the quasiparticle levels, and our own scripts extrapolate them in plane waves and k-points and interpolate them onto a denser mesh of k-points.", "Coordinates of k are in the reciprocal axes of the conventional cell."], "structure": {"cell": {"a": 4.871, "c": 5.461}, "sites": [["Sr", "1a", 0, 0, 0], ["As", "2d", "1/3", "2/3", 0.5], ["O", "6k", 0.3829, 0, 0.31]], "relaxed_in": "r²SCAN", "starting_structure": "a calculated one from the Materials Project"}, "values": {"band_gap_eV": 6.56, "gap_type": "indirect", "valence_top_at": "near k = (0.19, 0.16, 0.03)", "conduction_bottom_at": "Γ", "least_direct_gap_eV": 6.86, "least_direct_gap_at": "Γ", "numerical_error_eV": 0.06, "quasiparticle_weight_at_valence_top": 0.79, "quasiparticle_weight_at_conduction_bottom": 0.84, "gap_between_the_same_states_in_r²SCAN_eV": 4.4, "gap_between_the_same_states_with_bare_exchange_eV": 14.2, "band_gap_with_spin_orbit_eV": 6.56, "least_direct_gap_with_spin_orbit_eV": 6.85}, "ground_state": {"method": "r²SCAN", "program": "dft", "energy_above_hull_meV_per_atom": 0, "band_gap_eV": 4.4, "magnetic_order": "none"}, "notes_on_the_results": {"notes": ["On 64 k-points, with the screening and the empty bands cut off at 100 eV, G₀W₀'s gap is an unconverged 6.35 eV. Extrapolating the mesh, from 24 and 64 points, changes that by 0.00 eV. Extrapolating the basis, by runs with harder PAW files and cutoffs of up to 260 eV on a coarser mesh, and by a remainder that is fitted to higher cutoffs in small cells, changes it by +0.20 eV. An edge lies between the mesh's points, where the correction is interpolated. The numerical error is about ±0.06 eV, mostly from the basis.", "Spin–orbit coupling changes r²SCAN's gap by under 0.02 eV."]}, "run_times": {"this_property": ["G₀W₀@r²SCAN quasiparticle energies with their ground state, 6 runs (9 atoms): from 8 s (2×2×2 k-mesh, 293 bands, 100 eV screening cutoff) to 34 s (2×2×2 k-mesh, 1,106 bands, 260 eV screening cutoff) on 4 vCPUs (AMD EPYC), summing to 1.7 min.", "r²SCAN single point with band energies, 2 runs (9 atoms, 96 k-points): 5 s (bands at 3 k-points) and 6 s (bands at 12 k-points) on 4 vCPUs (AMD EPYC).", "r²SCAN+SOC single point with band energies (9 atoms, 96 k-points, with a search for the band edges over many further k-points): 7 s on 16 vCPUs (AMD EPYC).", "Together these used 9.3 vCPU-minutes."]}}